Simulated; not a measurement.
{"formula": "BaRh2InGa", "space_group": "P4/nmm", "property": "Bader charges", "method": {"name": "r²SCAN, with Bader's analysis of the density", "program": "our DFT code", "known_error": "In our tests on over 100 crystals, our DFT code's and VASP's mean charges of an element differed by 0.01 e in the median, and by about 0.3 e at most, in perchlorates, where our DFT code's match a calculation with all the electrons."}, "notes": ["Sites are numbered by element in the order of the structure's list, and are given only where an element's atoms differ by 0.05 e or more.", "A Bader charge is not an oxidation state: in a salt it's usually smaller, and in an alloy it also counts how the atoms share the space.", "Our own script averages the atoms' charges, and gives any maximum of the density on a bond between two like atoms of a non-metal or metalloid to those atoms.", "Electrons between the atoms, as in an electride, count as an atom's unless the density has a maximum there."], "values": {"mean_charges_e": {"Ba": 1.25, "Rh": -0.89, "In": 0.34, "Ga": 0.19}, "charges_of_unlike_sites_e": {"Rh1": -0.74, "Rh2": -1.04}, "mean_basin_volumes_Å3": {"Ba": 24.5, "Rh": 23.2, "In": 20.8, "Ga": 16.2}}, "structure": {"origin_choice": 2, "cell": {"a": 4.477, "c": 10.755}, "sites": [["Ba", "2c", 0.25, 0.25, 0.2312], ["Rh", "2a", 0.75, 0.25, 0], ["Rh", "2c", 0.25, 0.25, 0.6459], ["In", "2b", 0.75, 0.25, 0.5], ["Ga", "2c", 0.25, 0.25, 0.8921]], "relaxed_in": "r²SCAN", "starting_structure": "a calculated one from the Open Quantum Materials Database"}, "ground_state": {"method": "r²SCAN", "program": "our DFT code", "energy_above_hull_meV_per_atom": 43, "magnetic_order": "none"}, "run_times": {"this_property": ["Our DFT code, r²SCAN single point with Bader charges (10 atoms, 384 k-points): 30 s on 4 vCPUs (AMD EPYC)."]}}